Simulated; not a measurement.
{"formula": "Li2PoO3", "space_group": "Cmme", "property": "spin–orbit splittings at the band edges", "method": {"name": "r²SCAN with spin–orbit coupling", "program": "dft", "known_error": "In our tests on 11 semiconductors with no atom heavier than tellurium, r²SCAN's split-off energies were typically 5% under the measured ones (in Carrier and Wei, arXiv:cond-mat/0403409), while its gaps are usually too narrow, and its spin splittings have had only one test against measurement (Sakano et al., arXiv:1205.3005)."}, "notes": ["The bands, and so the gap, were made self-consistent with spin–orbit coupling, with no atom moved.", "The crystal has an inversion, which with time reversal keeps every level twofold, so no band's spins are split.", "Coordinates of k are in the reciprocal axes of the conventional cell.", "The remaining notes are on the crystal's structure and ground state.", "Nearly all the compounds of Po from which the hull is built are copies of like elements' compounds, so a missing competing phase is likelier than usual."], "caution": "The crystal's structure or ground state is in some doubt; see the notes after the results.", "structure": {"cell": {"a": 4.333, "b": 10.099, "c": 8.029}, "sites": [["Li", "8m", 0, 0.0918, 0.1119], ["Po", "4g", 0, 0.25, 0.7095], ["O", "4g", 0, 0.25, 0.2676], ["O", "8m", 0, 0.101, 0.8673]], "relaxed_in": "r²SCAN+rVV10", "starting_structure": "a guess, made by putting other elements into another crystal's structure, with its cell estimated from like compounds, by learned potentials and a fit to DFT's volumes"}, "values": {"r²SCAN_gap_without_the_coupling_eV": 3.07, "r²SCAN_gap_with_the_coupling_eV": 3.05, "valence_top_at": "near k = (0.29, 0, 0.01)", "conduction_bottom_at": "zone-boundary point k = (0, 1, 0)", "valence_spin_splitting_meV": 0, "valence_spin_splitting_coefficient_α_eV_Å": 0, "conduction_spin_splitting_meV": 0, "conduction_spin_splitting_coefficient_α_eV_Å": 0}, "ground_state": {"method": "r²SCAN+rVV10", "program": "dft", "energy_above_hull_meV_per_atom": 20, "magnetic_order": "none"}, "notes_on_the_results": {"notes": ["Without the coupling, neither edge is a threefold level that lies clear of the other bands, so no split-off energy is given.", "The remaining notes are on the crystal's structure and ground state.", "The crystal's relaxation began in space group C2/m with 12 atoms in the primitive cell, and ended within 0.03 Å of the higher symmetry of space group Cmme.", "The crystal lies 20 meV per atom above another structure of this formula, one built by analogy with a form of Li₂TeO₃, in space group C2/c.", "Spin–orbit coupling narrows the gap in r²SCAN+rVV10 little, if at all. In our tests on such compounds of Pb, Bi or Po, that gap was typically 20 to 30% narrower than HSE06's, which may itself be too wide."]}, "run_times": {"this_property": ["r²SCAN single point, 2 runs (12 atoms): 14 s (75 k-points) and 29 s (240 k-points) on 4 vCPUs (Intel Xeon).", "r²SCAN single point with band energies (12 atoms, 75 k-points, bands at 114 k-points): 8 s on 16 vCPUs (Intel Xeon).", "r²SCAN single point with band energies, 2 runs (12 atoms, 75 k-points): 16 s (bands at 15 k-points) and 22 s (bands at 42 k-points) on 4 vCPUs (Intel Xeon).", "r²SCAN+SOC single point with band energies (12 atoms, 75 k-points, with a search for the band edges over many further k-points): 3.9 min on 16 vCPUs (Intel Xeon).", "Together these used 69 vCPU-minutes."]}}